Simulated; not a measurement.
{"formula": "TiIn", "space_group": "P4/mmm", "property": "Bader charges", "method": {"name": "r²SCAN, with Bader's analysis of the density", "program": "our DFT code", "known_error": "In our tests on over 100 crystals, our DFT code's and VASP's mean charges of an element differed by 0.01 e in the median, and by about 0.3 e at most, in perchlorates, where our DFT code's match a calculation with all the electrons."}, "notes": ["A Bader charge is not an oxidation state: in a salt it's usually smaller, and in an alloy it also counts how the atoms share the space.", "Our own script averages the atoms' charges, and gives any maximum of the density on a bond between two like atoms of a non-metal or metalloid to those atoms.", "Electrons between the atoms, as in an electride, count as an atom's unless the density has a maximum there."], "caution": "The crystal's structure or ground state is in some doubt; see the notes after the results.", "structure": {"cell": {"a": 2.981, "c": 4.355}, "sites": [["Ti", "1a", 0, 0, 0], ["In", "1d", 0.5, 0.5, 0.5]], "relaxed_in": "r²SCAN", "starting_structure": "a calculated one from the Materials Project"}, "values": {"mean_charges_e": {"Ti": 0.87, "In": -0.87}, "mean_basin_volumes_Å3": {"Ti": 14.1, "In": 24.6}}, "ground_state": {"method": "r²SCAN", "program": "our DFT code", "energy_above_hull_meV_per_atom": 0, "magnetic_order": "antiferromagnetic"}, "notes_on_the_results": {"notes": ["The remaining notes are on the crystal's structure and ground state.", "Only some starts reach its moments, and DFT often gives such a metal moments that the real one lacks, so this one's may not be real.", "In its magnetic order, a distortion strains the crystal by up to 0.5%, which is averaged out in the structure that is given."]}, "run_times": {"this_property": ["Our DFT code, r²SCAN single point with Bader charges, 2 runs (4 atoms, 3,200 k-points, spin-polarised): 47 to 55 s each on 16 vCPUs (AMD EPYC)."]}}